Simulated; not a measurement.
{"formula": "Ba3GeO5", "space_group": "P4/ncc", "property": "relaxed structure and formation energy", "method": {"name": "r²SCAN", "program": "dft", "known_error": "On oxides and halides in our tests, it missed measured formation enthalpies by 0.07 eV per atom and volumes by 1% on average. Its competing phases and elements may have used any of our builds. Put on one zero, their energies agreed within 0.13 meV per atom in nine of ten, but about one magnetic run in fifty ended in another state."}, "notes": ["A learned potential took the relaxation's first steps, and DFT finished it. No distortion of lower symmetry was looked for, except any that an order of spins or orbitals brings, so the crystal may be unstable against one.", "The hull is built from a list of measured and predicted phases of these elements, in the same method. Most of those were relaxed by a learned potential and then loosely by DFT, which in a few left the potential's cell as it was.", "A label such as Ba1 counts that element's sites, in the structure's order.", "The formation energy is relative to bcc Ba, diamond Ge and O₂ molecules.", "The relaxed crystal is itself among the listed phases, one from the Materials Project.", "The gap in r²SCAN is typically 20 to 30% too narrow, by our tests."], "values": {"formation_energy_eV_per_atom": -2.738, "energy_above_hull_meV_per_atom": 0, "cohesive_energy_eV_per_atom": 5.43, "band_gap_eV": 3.78, "gap_is_direct": true, "least_direct_gap_eV": 3.78, "density_g_per_cm3": 5.96, "volume_Å3_per_atom": 17.47, "magnetic_order": "none", "dimensions_of_bonding": 3, "is_polar": false, "nearest_neighbours_Å": {"Ge–O": 1.76, "Ba–O": 2.62}, "neighbours": {"Ba1": "10 O (1 at 2.62, 4 at 2.90 and 5 at 3.22 Å)", "Ba2": "8 O at 2.65 to 3.12 Å", "Ge": "4 O at 1.76 Å [GeO₄ tetrahedron, angles 104 to 112°]", "O1": "6 Ba (1 at 2.62, 4 at 2.70 and 1 at 3.22 Å)", "O2": "1 Ge at 1.76 Å and 5 Ba at 2.65 to 3.22 Å"}, "shortest_distances_of_other_pairs_Å": {"Ba–Ge": 3.49, "Ba–Ba": 3.8}, "lowest_mixture_of_other_formulas": [{"formula": "Ba2GeO4", "space_group": "P2_1/c", "share_of_atoms": 0.778, "formation_energy_eV_per_atom": -2.717, "structure_is_from": "the Materials Project"}, {"formula": "BaO", "space_group": "Fm-3m", "share_of_atoms": 0.222, "formation_energy_eV_per_atom": -2.759, "structure_is_from": "the Materials Project"}], "energy_above_that_mixture_meV_per_atom": -12}, "measured": ["Measured on Ba3GeO5 (tetragonal): density 5.79 g/cm³."], "structure": {"origin_choice": 2, "cell": {"a": 7.339, "c": 11.675}, "sites": [["Ba", "4c", 0.25, 0.25, -0.0009], ["Ba", "8f", 0.066, 0.934, 0.25], ["Ge", "4b", 0.75, 0.25, 0], ["O", "4c", 0.25, 0.25, 0.2752], ["O", "16g", 0.0985, 0.6356, 0.4074]], "relaxed_in": "r²SCAN", "before_relaxation": {"source": "a calculated one from the Materials Project", "space_group": "P4/ncc", "origin_choice": 2, "cell": {"a": 7.381, "c": 11.701}, "sites": [["Ba", "4c", 0.25, 0.25, 0.0005], ["Ba", "8f", 0.0673, 0.9327, 0.25], ["Ge", "4b", 0.75, 0.25, 0], ["O", "4c", 0.25, 0.25, 0.2717], ["O", "16g", 0.1003, 0.6341, 0.4076]]}}, "notes_on_the_results": {"notes": ["Through its 10 O, Ba1 shares faces with 8 Ba, edges with 4 Ba and 4 Ge, and corners with 10 Ba. Through its 8 O, Ba2 shares faces with 9 Ba, edges with 2 Ge, and corners with 6 Ba and 2 Ge. Through its 4 O, Ge shares edges with 8 Ba, and corners with 4 Ba.", "Another structure of this formula, one from the Materials Project in space group I4/mcm, lies 2 meV per atom above the crystal, which counts as a tie, and has nearly the same volume.", "No moments survive from a start with parallel spins.", "The band gap is direct, at Γ."]}, "run_times": {"relaxation_and_ground_state": ["The learned potential PET-MAD, first guess at the structure, which DFT may not use (36 atoms): 11 s on 4 vCPUs (Intel Xeon).", "r²SCAN single point (36 atoms, 18 k-points, spin-polarised): 33 s on 4 vCPUs (AMD EPYC).", "r²SCAN single point (36 atoms, 64 k-points): 13 s on 16 vCPUs (AMD EPYC).", "r²SCAN relaxation (36 atoms, 18 k-points, 5 steps): 14 s on 16 vCPUs (AMD EPYC).", "r²SCAN single point with band energies (36 atoms, 18 k-points, bands at 29 k-points): 13 s on 16 vCPUs (AMD EPYC).", "r²SCAN single point with band energies, 3 runs (36 atoms, 18 k-points): from 20 s to 25 s (both of those: bands at 4 k-points) on 4 vCPUs (AMD EPYC), summing to 69 s.", "Together these used 18 vCPU-minutes."]}}